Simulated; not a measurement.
{"formula": "ZnTa2N4", "space_group": "Fd-3m", "property": "relaxed structure and formation energy", "method": {"name": "r²SCAN", "program": "dft", "known_error": "On compounds other than oxides and halides in our tests, it missed measured formation enthalpies by 0.06 eV per atom and volumes by 1.6% on average. Its competing phases and elements may have used any of our builds. Put on one zero, their energies agreed within 0.13 meV per atom in nine of ten, but about one magnetic run in fifty ended in another state."}, "notes": ["A learned potential took the relaxation's first steps, and DFT finished it. No distortion of lower symmetry was looked for, except any that an order of spins or orbitals brings, so the crystal may be unstable against one.", "The values with spin–orbit coupling rest on a further run, with no atom moved. All the others leave it out.", "The hull is built from a list of measured and predicted phases of these elements, in the same method. Most of those were relaxed by a learned potential and then loosely by DFT, which in a few left the potential's cell as it was.", "In our tests the cohesive energies of 22 transition metals missed by 0.4 eV per atom on average, and a compound carries its elements' errors in proportion.", "The formation energy is relative to hcp Zn, bcc Ta and N₂ molecules.", "Our list of phases has no other structure of this formula, so none was compared."], "caution": "Some of these results are doubtful; see the notes after them.", "values": {"formation_energy_eV_per_atom": -0.993, "energy_above_hull_meV_per_atom": 30, "cohesive_energy_eV_per_atom": 6.21, "band_gap_eV": 0.56, "gap_is_direct": true, "least_direct_gap_eV": 0.56, "density_g_per_cm3": 9.66, "volume_Å3_per_atom": 11.87, "magnetic_order": "none", "formation_energy_with_spin_orbit_eV_per_atom": -0.99, "band_gap_with_spin_orbit_eV": 0.55, "least_direct_gap_with_spin_orbit_eV": 0.55, "dimensions_of_bonding": 3, "is_polar": false, "nearest_neighbours_Å": {"Zn–N": 2.05, "Ta–N": 2.09}, "neighbours": {"Zn": "4 N at 2.05 Å [ZnN₄ tetrahedron]", "Ta": "6 N at 2.09 Å and 6 Ta at 3.09 Å [TaN₆ octahedron, angles 85 to 95°]", "N": "1 Zn at 2.05 Å and 3 Ta at 2.09 Å"}, "shortest_distances_of_other_pairs_Å": {"Zn–Ta": 3.62, "Zn–Zn": 3.78}, "lowest_mixture_of_other_formulas": [{"formula": "Ta3N5", "space_group": "Cmcm", "share_of_atoms": 0.571, "formation_energy_eV_per_atom": -1.274, "structure_is_from": "the Materials Project"}, {"formula": "Zn2TaN3", "space_group": "Cmc2_1", "share_of_atoms": 0.429, "formation_energy_eV_per_atom": -0.689, "structure_is_from": "the Materials Project"}], "energy_above_that_mixture_meV_per_atom": 30}, "structure": {"origin_choice": 2, "cell": {"a": 8.728}, "sites": [["Zn", "8a", 0.125, 0.125, 0.125], ["Ta", "16d", 0.5, 0.5, 0.5], ["N", "32e", 0.2609, 0.2609, 0.2609]], "relaxed_in": "r²SCAN", "before_relaxation": {"source": "a calculated one from the Alexandria database", "space_group": "Fd-3m", "origin_choice": 2, "cell": {"a": 8.793}, "sites": [["Zn", "8a", 0.125, 0.125, 0.125], ["Ta", "16d", 0.5, 0.5, 0.5], ["N", "32e", 0.261, 0.261, 0.261]]}}, "notes_on_the_results": {"notes": ["With a gap as narrow as this crystal's, r²SCAN can put the wrong valley lowest, as it does in Ge.", "Through its 4 N, Zn shares corners with 12 Ta. Through its 6 N, Ta shares edges with 6 Ta, and corners with 6 Zn.", "No moments survive from a start with parallel spins.", "The band gap is direct, at Γ.", "At its size, the gap in r²SCAN is typically 20 to 40% too narrow, by our tests, and can be under half the real one."]}, "run_times": {"relaxation_and_ground_state": ["The learned potential PET-MAD, first guess at the structure, which DFT may not use (14 atoms): 17 s on 4 vCPUs (AMD EPYC).", "r²SCAN single point, 3 runs (14 atoms): from 4 s (6×6×6 k-mesh) to 8 s (4×4×4 k-mesh) on 4 vCPUs, summing to 18 s.", "r²SCAN relaxation (14 atoms, 5×5×5 k-mesh, 5 steps): 6 s on 4 vCPUs (AMD EPYC 9R45).", "r²SCAN single point with band energies, 2 runs (14 atoms, 5×5×5 k-mesh): 6 s (bands at 47 k-points) and 6 s (bands at 2 k-points) on 4 vCPUs (AMD EPYC).", "r²SCAN+SOC single point with band energies (14 atoms, 4×4×4 k-mesh, bands at 7 k-points): 13 s on 4 vCPUs (AMD EPYC).", "Together these used 4.4 vCPU-minutes."]}}